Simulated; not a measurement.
{"formula": "ZnSiN2", "space_group": "Pna2_1", "property": "the gap and the moments in a hybrid functional", "method": {"name": "a hybrid functional, starting from the crystal as relaxed in r²SCAN", "program": "dft", "settings": {"hybrid": "PBE0"}, "run_in": "PBE0", "as_run": ["The DFT code calculated the crystal as relaxed in r²SCAN, with no atom moved, in PBE0, which has 25% exact exchange at every range, with the rest of exchange and correlation from PBE."], "in_general": "Bands and any moments are made self-consistent in the hybrid from the ground state's magnetic order, with atoms held and without spin–orbit coupling. The less a crystal screens, the more exact exchange it needs. In our tests against 125 nonmagnetic solids' measured gaps, HSE06 was mostly nearer where PBE0 gave under 5 eV, which averaged 0.5 too wide. PBE0 was nearer above. Beyond 6.5 eV both fell short. The DFT code gives the levels and the moments, and our own scripts find the band edges among them."}, "notes": ["The DFT code calculated the crystal as relaxed in r²SCAN, with no atom moved, in PBE0, which has 25% exact exchange at every range, with the rest of exchange and correlation from PBE."], "structure": {"cell": {"a": 5.235, "b": 6.254, "c": 5.022}, "sites": [["Zn", "4a", 0.0836, 0.1245, 0], ["Si", "4a", 0.0727, 0.6251, 0.001], ["N", "4a", 0.0555, 0.5988, 0.3469], ["N", "4a", 0.1077, 0.1519, 0.4055]], "relaxed_in": "r²SCAN", "starting_structure": "a calculated one from the Materials Project"}, "values": {"band_gap_by_PBE0_in_eV": 5.59}, "notes_on_the_results": {"notes": ["Band gap (PBE0): 5.59 eV, indirect, from the zone-boundary point k = (0, 0.5, 0.5) to Γ. The least direct gap is 5.90 eV, at Γ. r²SCAN's own gap is 3.87 eV, and its least direct gap is 4.15 eV. Here k is in the reciprocal axes of the conventional cell."]}, "run_times": {"this_calculation": ["PBE0 single point with band energies (16 atoms, 36 k-points, bands at 8 k-points): 24 s on 16 vCPUs (AMD EPYC)."]}}